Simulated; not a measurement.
{"formula": "Mg7InBi6", "space_group": "R3", "property": "relaxed structure and formation energy", "method": {"name": "r²SCAN+rVV10", "program": "our DFT code"}, "notes": ["A learned potential took the relaxation's first steps, and DFT finished it. No distortion of lower symmetry was looked for, except any that an order of spins or orbitals brings, so the crystal may be unstable against one.", "The hull is built from a list of measured and predicted phases of these elements, in the same method. Most of those were relaxed by a learned potential and then loosely by DFT, which in a few left the potential's cell as it was.", "Without spin–orbit coupling, which lowers free atoms of Tl, Pb, Bi and Po, the cohesive energy is too high.", "The states at the Fermi level are averaged over about 0.1 eV.", "A label such as Mg1 counts that element's sites, in the structure's order.", "The formation energy is relative to hcp Mg, fcc In and rhombohedral Bi.", "Our list of phases has no other structure of this formula, so none was compared."], "structure": {"cell": {"a": 8.128, "c": 22.057}, "sites": [["Mg", "3a", 0, 0, 0], ["Mg", "9b", 0.005, 0.324, 0.7853], ["Mg", "9b", -0.0083, 0.6451, 0.8729], ["In", "3a", 0, 0, 0.3264], ["Bi", "9b", 0.0084, 0.3208, 0.921], ["Bi", "9b", 0.0135, 0.6748, 0.0707]], "relaxed_in": "r²SCAN+rVV10", "before_relaxation": {"source": "a calculated one from the Alexandria database", "space_group": "R3", "cell": {"a": 8.224, "c": 22.467}, "sites": [["Mg", "3a", 0, 0, 0], ["Mg", "9b", 0.0006, 0.3257, 0.7862], ["Mg", "9b", 0.0011, 0.6524, 0.8703], ["In", "3a", 0, 0, 0.3245], ["Bi", "9b", 0.0005, 0.3176, 0.9212], ["Bi", "9b", 0.009, 0.6734, 0.0689]]}}, "values": {"formation_energy_eV_per_atom": -0.162, "energy_above_hull_meV_per_atom": 102, "cohesive_energy_eV_per_atom": 2.35, "band_gap_eV": 0.0, "states_at_fermi_level_per_eV_per_atom": 0.34, "unenhanced_sommerfeld_coefficient_mJ_per_K2_per_mol_of_atoms": 0.8, "density_g_per_cm3": 6.08, "volume_Å3_per_atom": 30.04, "magnetic_order": "none", "formation_energy_with_spin_orbit_eV_per_atom": -0.177, "band_gap_with_spin_orbit_eV": 0.0, "states_at_fermi_level_with_spin_orbit_per_eV_per_atom": 0.2, "dimensions_of_bonding": 3, "is_polar": true, "nearest_neighbours_Å": {"Mg–Bi": 2.91, "In–Bi": 3.14}, "neighbours": {"Mg1": "6 Bi (3 at 3.11 and 3 at 3.12 Å) [octahedron, angles 84 to 97°]", "Mg2": "4 Bi (2 at 2.91, 1 at 2.92 and 1 at 2.99 Å) and 3 Mg (1 at 3.29, 1 at 3.34 and 1 at 3.37 Å)", "Mg3": "4 Bi at 2.91 to 2.99 Å and 3 Mg (1 at 3.29, 1 at 3.34 and 1 at 3.37 Å)", "In": "6 Bi (3 at 3.14 and 3 at 3.16 Å) [octahedron, angles 82 to 97°]", "Bi1": "5 Mg at 2.91 to 3.11 Å and 1 In at 3.16 Å", "Bi2": "5 Mg at 2.91 to 3.12 Å and 1 In at 3.14 Å"}, "shortest_distances_of_other_pairs_Å": {"Mg–In": 3.78}, "lowest_mixture_of_other_formulas": [{"formula": "Mg3Bi2", "space_group": "P-3m1", "share_of_atoms": 0.833, "formation_energy_eV_per_atom": -0.31, "structure_is_from": "the Materials Project"}, {"formula": "InBi", "space_group": "F-43m", "share_of_atoms": 0.143, "formation_energy_eV_per_atom": -0.04, "structure_is_from": "the Materials Project"}, {"formula": "Bi", "share_of_atoms": 0.024}], "energy_above_that_mixture_meV_per_atom": 102}, "notes_on_the_results": {"notes": ["The values with spin–orbit coupling rest on a further run, with no atom moved. All the others leave it out. In our tests on six compounds, our DFT code and VASP differed by 0.01 eV per atom on average in the coupling's effect on the formation energy. The coupling's change in the states at the Fermi level is only rough, above all near a band's edge, since its tetrahedra aren't corrected for the bands' curvature.", "The InBi in the mixture lies 13 meV per atom below a measured form, which is in space group P4/nmm (COD 9008957).", "No moments survive from a start with parallel spins."], "on_the_method": {"known_error": "On compounds with a large volume per atom in our tests, it missed measured formation enthalpies by 0.06 eV per atom and volumes by 1.7% on average. Its competing phases and elements may have used any of our builds. Put on one zero, their energies agreed within 0.13 meV per atom in nine of ten, but about one magnetic run in fifty ended in another state."}}, "run_times": {"relaxation_and_ground_state": ["The learned potential PET-MAD, first guess at the structure, which DFT may not use (14 atoms): 11 s on 4 vCPUs (AMD EPYC).", "Our DFT code, r²SCAN+rVV10 single point (14 atoms, 25 k-points, spin-polarised): 25 s on 4 vCPUs (Intel Xeon).", "Our DFT code, r²SCAN+rVV10 single point, 3 runs (14 atoms): from 6 s (98 k-points, light settings) to 20 s (6×6×6 k-mesh) on 16 vCPUs (Intel Xeon), summing to 40 s.", "Our DFT code, r²SCAN+rVV10 relaxation (14 atoms, 98 k-points, 5 steps): 21 s on 16 vCPUs (Intel Xeon).", "Our DFT code, r²SCAN+rVV10 single point with band energies (14 atoms, 5×5×5 k-mesh, bands at 90 k-points): 31 s on 16 vCPUs (Intel Xeon).", "Our DFT code, r²SCAN+rVV10 single point with density of states (14 atoms, 4×4×4 k-mesh, 8×8×8 k-mesh for the density of states): 18 s on 16 vCPUs (Intel Xeon).", "Our DFT code, r²SCAN+rVV10+SOC single point with density of states (14 atoms, 4×4×4 k-mesh, 8×8×8 k-mesh for the density of states): 79 s on 16 vCPUs (Intel Xeon).", "Together these used 53 vCPU-minutes."]}}